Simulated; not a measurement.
{"film": "amorphous In–Ga–Zn oxide (In:Ga:Zn = 4:2:3)", "defect": "one H in an oxygen vacancy", "series": "Single H atoms in oxygen vacancies in amorphous In–Ga–Zn oxide (In:Ga:Zn = 4:2:3), from site to site", "method": "Plane-wave PAW DFT in our DFT code, at the one k-point (¼, ¼, ¼) and at the film's own fixed lattice. r²SCAN found the structures, with the middle of a smooth cutoff at 330 eV in the searches and then at 540 eV. HSE06, DD-PBE0 and HISS are single points at those structures, at 510 eV. DD-PBE0 has 1/ε∞ = 0.267 of exact exchange, by the film's calculated ε∞, and HISS is a double range-separated hybrid. An even number of electrons was relaxed without spin, and then tested for a lower magnetic state in r²SCAN, but in the hybrids only at saddles with a narrow gap. \"HSE06, relaxed\" is no single point, but has each structure converged again in HSE06. At each charge DFT relaxed starting structures about the site, and for a full shell that stayed there a learned potential proposed more. The lowest form at the site was taken, which needn't be the lowest in the cell. Where hops were searched, it then settled, step by step, into any lower minimum that it reaches with its electrons kept, either over less than 0.2 eV or, if that minimum is no hop away, by a way no higher than its lowest hop. Values are for the settled form unless they say otherwise. Only forms with the H on metal were searched, and a hydroxyl beside trapped electrons may lie lower. Further electrons count as the defect's if a metal within 4.2 Å of the H has a good share of them, so their trap may be a new bond beside it. Some starts at −1 moved metals or an O by 1 to 3 Å to make room for one, and how fast such a form arises is unknown. The learned potential followed up only the first round of those starts, and only where that gave a new or lower form. A formation energy has the Fermi level at the conduction edge, counts O from ½O₂ and H from ½H₂ at rest, and has Kumagai and Oba's correction for a charge's images. A level (q/q′) is the Fermi level at which those charges tie. Levels are counted from the same method's conduction edge in the perfect cell, with its atoms at rest, so a negative one is in the gap and a positive one in the band. That edge is at Γ, from a 2×2×2 mesh. Electrons that spread over more than a quarter of the atoms are the band's, and give no value. Atoms' shares and charges, lengths and harmonic wavenumbers are r²SCAN's. A free energy adds the ideal gas and three modes for each atom that comes or goes, and no other change in the film's vibrations or edges. To see whether the glass itself had relaxed, each full shell's form was undone, with any missing O put back in the best of up to 25 holes. A form one hop away wasn't, and may include such a gain. It's the end of one of the lowest few hops, and others may end lower. In, Ga and Zn count as bonded to O within 2.65, 2.35 and 2.5 Å, and to H within 2.45, 2.2 and 2.25. A bond to O is broken or made if it passes that by 0.15 Å on both sides. Coordinates are in Å from the O, the vacant site, the H or the middle of two H.", "film's_making": "The film is modelled by 6 cubic, periodic and stoichiometric cells of 168 atoms, with no surface and no hydrogen of their own. A learned potential cooled each from a melt, at 10 K/ps from 1,900 to 700 K, at no pressure. 2 more of this film's cells were dropped for beginning to crystallise. r²SCAN relaxed the cells to zero pressure, though a cube keeps a shear stress of about 1 GPa, and aged them: it put a vacancy (neutral, and +2) or a proton at each O, or a hydride beside each metal atom, relaxed, undid that and relaxed again, and kept any form that was over 0.04 eV lower with no O–O or metal–metal bond. A wider search can still find lower ones. A sputtered or ALD film isn't made so, and its structure may differ.", "known_errors": "At 34 sites r²SCAN's search was repeated with twice the effort and another seed. Of their 60 forms, 49 kept their energy within 0.05 eV. Seven came out lower, by up to 0.4 eV (about 30% of r²SCAN's gap), and four higher, by up to 0.75. Forms in five compositions were relaxed again in cells eight times as large, in r²SCAN at the lower cutoff and with no new search. Some bare vacancies then gave their electrons to the band, and fell by 0.4 to 1.5 eV (30% of r²SCAN's gap or more), so the small cell can hold forms that a film wouldn't. They were all three neutral ones whose filled level lay within 0.3 eV of the conduction edge, three of 13 from there to 0.7, and seven of nine at +1 within 0.6, but none of 13 deeper forms. With electrons kept at the defect, 39 levels moved by 0.05 eV (root mean square; 4% of that gap), and 81 formation energies by 0.06, but 20 others, in which more than five atoms move over 0.5 Å, by 0.18 (15%). At the same structures, 16 r²SCAN levels differed in VASP by 0.04 eV, and 40 formation energies by 0.07 (root mean squares; 3 and 5% of the gap). From each method's conduction edge, 29 levels lay on average 0.57 eV higher in r²SCAN than in the RPA with G₀W₀'s edge, and 0.40 higher in HSE06 (19 and 14% of G₀W₀'s gap). DD-PBE0's and HISS's differed from the RPA's by 2 and 5% of it (root mean squares), though their gaps are 17% wider. Those tests were made before starts that rearrange the film were added at −1. With about twice the starts, that form's energy then stayed within 0.05 eV at 11 of 16 sites, fell at two, by up to 0.7 eV (about half of r²SCAN's gap), and rose at three, by up to 0.5. In cells eight times as large, 20 forms with two electrons trapped beside one H were relaxed again too. Five of the nine whose filled level lay over r²SCAN's conduction edge or within 0.3 eV of it gave them to the band, but none of 11 deeper ones. With their electrons kept, their levels moved by 0.05 eV (root mean square; 3% of r²SCAN's gap). ", "lab_check": "We found no measured thermodynamic level or formation energy of this defect in an amorphous film, so those and their trends with composition are unchecked. In crystalline ZnO, r²SCAN makes H on an O site a shallow donor, as is observed. Five of hydrogen's harmonic wavenumbers in crystalline ZnO and In₂O₃ were 5.3% from measured ones in r²SCAN (root mean square, with the stretches' anharmonicity taken out), which just misses our bar of 5%. This defect's two were 8% low and 5% high. HSE06's gap of amorphous InGaZnO₄ is 21% under measured ones, and DD-PBE0's and HISS's are 8 to 9% over.", "cell": {"atoms": "In32 Ga16 Zn24 O96", "side_Å": 12.96, "film's_density_g/cm³": 6.04}, "site": "cell 4, site 127 (In3Zn), an O that was chosen at random, apart from its cell's others", "that_O_in_the_perfect_film": {"its_metals_(and_how_many_O_each_has)": "Zn at 2.08 Å (5 O), In at 2.11 Å (6 O), In at 2.18 Å (6 O), In at 2.21 Å (6 O)", "Bader_charge_e": -1.29, "electron's_potential_energy_over_the_mean_at_O_eV": 0.21, "atoms_within_3.5_Å_xyz": "O 0.00 0.00 0.00; Zn -1.98 0.62 -0.04; In 1.98 0.72 0.01; In -0.11 -0.78 2.03; In 0.55 -1.87 -1.04; O -2.18 -1.07 1.15; O -0.15 -2.67 0.90; O 1.33 1.59 -2.01; O 2.53 -1.31 -0.54; O 2.05 -0.53 1.98; O -0.08 1.41 2.71; O -1.98 1.70 -1.67; Zn -0.33 2.70 -1.64; O -0.13 -1.19 -2.95; Ga 0.50 2.84 1.69; O 2.14 2.41 1.12; Ga -2.07 -2.79 0.37; O -2.59 1.80 1.52"}, "cell's_gap_eV": {"r²SCAN": 1.03, "HSE06": 2.09, "DD-PBE0": 2.94, "HISS": 3.02, "HSE06, relaxed": 2.14}, "calculated_static_permittivity_in_the_correction": 13.1, "charges": [{"charge": "+1", "starting_structures": "28", "hydrogen_is": "H on metal", "hydrogen": [{"nearest_O_Å": 2.628, "its_metals": "In at 1.92 Å (5 O), In at 2.28 Å (5 O), In at 2.34 Å (5 O)", "Bader_charge_e": -0.5}], "from_the_chosen_site_Å": 0.17, "film's_change": {"furthest_move": "O by 0.22 Å", "bonds_broken": "1 Zn–O"}, "atoms_within_3.5_Å_xyz": "H 0.00 0.00 0.00; In 1.80 0.67 0.00; In -0.25 -0.81 2.11; In 0.47 -2.01 -1.10; Zn -2.31 0.72 -0.03; O -2.23 -0.95 1.02; O -0.26 -2.59 0.86; O 1.88 -0.54 1.96; O 1.16 1.55 -1.99; O 2.36 -1.35 -0.56; O -0.26 1.34 2.65; O -1.97 1.57 -1.67; O -0.28 -1.19 -2.88; Zn -0.46 2.75 -1.64; O 1.93 2.39 1.06; Ga 0.31 2.81 1.68", "H's_wavenumbers_cm⁻¹": [1253, 824, 612], "formation_energy_eV": {"r²SCAN": 3.03, "HSE06": 3.01, "DD-PBE0": 3.4, "HISS": 3.6, "HSE06, relaxed": 3.04}, "of_which_the_images'_correction_in_r²SCAN_eV": 0.11, "to_add_for_a_free_energy_eV": {"for its O, against 0.2 bar of O₂": {"100 °C": -0.39}, "for its H, against 0.05 bar of H₂": {"100 °C": 0.28, "250 °C": 0.4}, "note": "Those two gases can't be in equilibrium together. In H₂, water sets a far lower potential for O, which wasn't calculated."}}, {"charge": "0", "starting_structures": "10, of which 8 gave electrons to the conduction band", "hydrogen_is": "H on metal", "hydrogen": [{"nearest_O_Å": 2.606, "its_metals": "In at 1.94 Å (5 O), In at 2.20 Å (5 O), In at 2.37 Å (5 O)", "Bader_charge_e": -0.51}], "trapped_electrons": {"of_the_highest_filled_level": "Zn with 3 O has 26% (and gains 0.43 e), Zn with 3 O has 15% (and gains 0.19 e)", "closest_of_those_metals": "Zn–Zn at 3.13 Å, against 3.10 in the perfect film"}, "from_the_chosen_site_Å": 0.24, "film's_change": {"furthest_move": "O by 2.72 Å", "move_over_0.5_Å": "2 O", "bonds_broken": "1 In–O and 4 Zn–O", "bonds_made": "2 In–O and 1 Zn–O"}, "trapped_electrons'_Kohn–Sham_level_eV": {"r²SCAN": -0.14, "HSE06": -0.61, "DD-PBE0": -1.38, "HISS": -1.12, "HSE06, relaxed": -0.63}, "formation_energy_eV": {"r²SCAN": 5.66, "HSE06": 5.51, "DD-PBE0": 5.54, "HISS": 5.81, "HSE06, relaxed": 5.51}}, {"charge": "−1", "starting_structures": "123, of which 92 gave electrons to the conduction band and 2 trapped their charge elsewhere in the film", "hydrogen_is": "H on metal", "hydrogen": [{"nearest_O_Å": 2.64, "its_metals": "In at 1.90 Å (5 O), In at 2.02 Å (5 O)", "Bader_charge_e": -0.5}], "trapped_electrons": {"of_the_highest_filled_level": "In with 4 O has 30% (and gains 0.93 e), Zn with 4 O has 9% (and gains 0.15 e)", "closest_of_those_metals": "In–Zn at 2.87 Å, against 3.46 in the perfect film"}, "from_the_chosen_site_Å": 0.53, "film's_change": {"furthest_move": "O by 1.42 Å", "move_over_0.5_Å": "1 O", "bonds_broken": "1 In–O", "bonds_made": "2 In–O"}, "atoms_within_3.5_Å_xyz": "H 0.00 0.00 0.00; In 1.86 0.28 -0.29; In -0.19 -1.18 1.63; Zn -2.28 0.35 -0.32; O -0.18 0.97 2.45; O -2.20 -1.37 0.62; O 1.96 -0.95 1.68; O 1.20 1.17 -2.26; Ga 0.40 2.40 1.41; In 0.61 -2.21 -1.82; O 2.05 1.97 0.85; O -1.92 1.15 -1.97; O -0.19 -2.95 0.35; Zn -0.41 2.33 -1.98; O 2.45 -1.74 -0.80; O -0.46 3.23 -0.03; O -2.69 1.44 1.29", "H's_wavenumbers_cm⁻¹": [1290, 1009, 647], "trapped_electrons'_Kohn–Sham_level_eV": {"r²SCAN": 0.01, "HSE06": -0.52, "DD-PBE0": -1.28, "HISS": -0.96, "HSE06, relaxed": -0.62}, "formation_energy_eV": {"r²SCAN": 5.15, "HSE06": 4.82, "DD-PBE0": 4.49, "HISS": 4.9, "HSE06, relaxed": 4.78}, "of_which_the_images'_correction_in_r²SCAN_eV": 0.09, "to_add_for_a_free_energy_eV": {"for its O, against 0.2 bar of O₂": {"100 °C": -0.39}, "for its H, against 0.05 bar of H₂": {"100 °C": 0.3}, "note": "Those two gases can't be in equilibrium together. In H₂, water sets a far lower potential for O, which wasn't calculated."}}], "level_(+1/−1)_from_the_conduction_edge_eV": {"r²SCAN": 1.06, "HSE06": 0.9, "DD-PBE0": 0.55, "HISS": 0.65, "HSE06, relaxed": 0.87}, "stable_charge_at_the_conduction_edge,_before_any_hop": {"r²SCAN": "+1", "HSE06": "+1", "DD-PBE0": "+1", "HISS": "+1", "HSE06, relaxed": "+1"}, "those_methods_agree_on_it": true, "formation_energy_of_this_site's_vacancy_with_no_H,_before_any_settling_elsewhere,_by_charge_eV": {"+2": {"r²SCAN": 3.28, "HSE06": 3.45, "DD-PBE0": 4.23, "HISS": 4.5, "HSE06, relaxed": 3.5}, "0": {"r²SCAN": 3.78, "HSE06": 3.6, "DD-PBE0": 3.68, "HISS": 4.14, "HSE06, relaxed": 3.57}}, "energy_of_filling_it_from_H₂,_for_each_H,_with_electrons_at_the_conduction_edge_eV": {"from charge 0 to +1": {"r²SCAN": -0.75, "HSE06": -0.59, "DD-PBE0": -0.29, "HISS": -0.54, "HSE06, relaxed": -0.53}, "from charge +2 to +1": {"r²SCAN": -0.25, "HSE06": -0.44, "DD-PBE0": -0.83, "HISS": -0.9, "HSE06, relaxed": -0.45}}, "notes": ["At charge 0, in r²SCAN, the highest filled level lies over the conduction edge or within 0.6 eV of it, so in a larger cell the band may take its electrons.", "At charge 0, the form given is a separate and much higher structure, and not the lowest charge's form with one electron fewer, so no level is taken from it.", "At charge −1, in r²SCAN, the highest filled level lies over the conduction edge or within 0.3 eV of it, so in a larger cell the band may take its electrons."], "note_on_the_runs": "A run of rough relaxations has up to four, with the time of all and the steps of the longest.", "run_times": ["rough r²SCAN relaxations of a search, in our DFT code, 14 runs (168 atoms): 63 to 475 s each on 8 vCPUs (AMD EPYC).", "relaxations with a learned potential, and not DFT, 2 runs (168 atoms): 6 to 7 s each on one shared H100.", "rough r²SCAN relaxations of a search, in our DFT code, 48 runs (168 atoms): 144 to 2,412 s each on 4 vCPUs (AMD EPYC, AMD EPYC 9755, Intel Xeon).", "r²SCAN relaxation and single point, in our DFT code, 4 runs (168 atoms): 229 to 452 s each on 8 vCPUs (AMD EPYC, AMD EPYC 9755, Intel Xeon).", "single points in HSE06, DD-PBE0, HISS, with the search for lower states, in our DFT code, 3 runs (168 atoms): 49 to 98 s each on one H100.", "HSE06 relaxation and single point, in our DFT code, 3 runs (168 atoms): 23 to 48 s each on one H100.", "single points in HSE06, DD-PBE0, HISS, with the search for lower states, in our DFT code, 2 runs (168 atoms): 37 to 39 s each on one H200.", "HSE06 relaxation and single point, in our DFT code, 2 runs (168 atoms): 28 s each on one H200.", "r²SCAN force constants by finite differences, in our DFT code, 3 runs (168 atoms): 205 to 249 s each on 8 vCPUs (AMD EPYC, Intel Xeon).", "the molecule O₂ in each method, in our DFT code (2 atoms): 291 s on 8 vCPUs (AMD EPYC).", "the molecule H₂ in each method, in our DFT code (2 atoms): 179 s on 8 vCPUs (AMD EPYC).", "r²SCAN relaxation and single point, in our DFT code (168 atoms): 13 s on one H200.", "single points in r²SCAN, HSE06, DD-PBE0, HISS, with the search for lower states, in our DFT code (168 atoms): 120 s on one H200.", "single points in HSE06, with the search for lower states, in our DFT code (168 atoms): 39 s on one H200."]}